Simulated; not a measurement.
{"material": "amorphous SiO₂/largely crystalline HfO₂ with an oxide layer of 50% La and 50% Na, at 10.9×10¹⁴ cations/cm²", "family": "thinner and thicker dipole layers between amorphous silica and largely crystalline hafnia", "design": {"dopant": "Na", "codopant": "La", "share": 50, "cations": 12}, "added_cations_1e14_per_cm2": {"La": 5.44, "Na": 5.44}, "method": "Learned potentials made this structure. NEP89 quenched the two films, and PET-MAD relaxed them, and then, with every mass set to 25 u, melted the middle of the stack at 5000 K, held it at 3200 K for 4.5 ps, cooled it to 1400 K in 9 ps and then to 100 K, and relaxed it. r²SCAN at 500 eV (PAW, Γ point, dipole correction) then relaxed it for up to 12 steps, towards 0.12 eV/Å. Atoms tagged 0 stayed where the potentials put them, and those tagged 2 moved as one body. The undoped stacks' and crystalline oxides' values were calculated beforehand in the DFT code, with the same PAW files. A threshold shift is the vacuum step of a blank, which is the same stack with a layer of HfO₂, less this stack's. The blank's layer has as many cations as this one. What HSE06 adds to the blank is taken from a blank with eight. No cell was tested for whether bonds still join the silica to the hafnia.", "check_against_measurements": "At this dose the method failed its check. With La, Al and Y, mean shifts from the blank were 0.37 V off, where predicting no shift gives 0.29, though the three came out in the measured order. From the stack with no layer, which wasn't the check's zero, they were 0.20 V off. The measured values were interpolated or scaled from other doses, and the other elements and quantities are unchecked at this one. Measured with La alone, in other stacks: −55 mV for each 10¹⁴/cm² (Suarez-Segovia et al., IEEE Electron Device Letters), and −0.35 V from a cap of unknown dose (Sato et al., VLSI Symposium 2008). No measured shift was compared for Na.", "limits": "There is no silicon channel, gate metal or fixed charge, and the layer was put at the interface by hand. The potentials have no explicit long-range electrostatics. PET-MAD's energies favour large dipoles more than r²SCAN's do, so it probably exaggerates differences between layers. The slab's free faces can set its gap. The melt's height is fixed by an assumed volume for each oxide, which the added thickness mostly repeats.", "note": "This is one small glass. Its step scatters from glass to glass by 0.6 to 1.2 V, depending on the layer, so only the mean of many is a prediction. A state's shares are as the DFT code divides it among the atoms, and another division would give other shares.", "zero_of_the_shifts": "The blank only adds HfO₂ to HfO₂, which should shift nothing, yet its vacuum step lies 0.41 ± 0.05 V from that of the stack with no layer, for an unknown cause. So the zero of these shifts is unsure by about that much, and those from the blank were mostly more negative than the measured ones.", "threshold_shift_of_all_cells_V": {"mean": -1.613, "standard_error": 0.081, "cells": 126, "mean_from_the_stack_with_no_layer": -1.198}, "r2SCAN": {"vacuum_step_hafnia_less_silica_eV": 0.768, "slab_gap_eV": 3.227, "highest_filled_state_shares": {"O": 0.91, "Si": 0.0, "Hf": 0.03, "Na": 0.01, "La": 0.04}, "lowest_empty_state_shares": {"O": 0.66, "Si": 0.25, "Hf": 0.0, "Na": 0.06, "La": 0.03}, "threshold_shift_V": -2.236, "largest_force_left_eV_per_angstrom": 0.094, "dopants": {"La": {"effective_coordination_number": 5.22, "oxygen_bond_angstrom": 2.411, "share_of_its_oxygens_on_Si": 0.33, "share_of_its_oxygens_on_Hf": 0.58}, "Na": {"effective_coordination_number": 3.54, "oxygen_bond_angstrom": 2.294, "share_of_its_oxygens_on_Si": 0.68, "share_of_its_oxygens_on_Hf": 0.21}}, "Si_O_Si_bridges": 43, "oxygens_on_one_Si": 10, "O_O_bonds": 0}, "structure_from_the_learned_potentials": {"cell_angstrom": [10.5, 10.5, 30.0], "elements": "O O Si O O O O O O O Si O O O Si Si O O Si Si O O Si Si O O Si O Si Si O Si Si Si Si Si O Si Si O Si O Si O O O O O Si O O O O O O Si O O O O O O O Si O O Si O O O O O O Hf Hf Hf O O O Hf O O O O O Hf O O O Hf Hf Hf O O O Hf O O O O O Hf O O O O O O O Hf O O O O Hf O Hf O O Hf Hf O O O Hf O O O O O Hf O Hf Hf Hf Hf O Hf O O O Hf O Hf O Na La La Na O La O O La Na O Na O O O Na O La Na O O O La", "tags": "101000101101001011110110100000111000111111111010111100001000001000010111221122212111221111121222212112122121221211111212211122222221111211122221111111111111111111111111", "positions_angstrom": [[8.376, 8.75, 9.956], [10.096, 2.97, 6.043], [0.949, 9.739, 11.236], [10.276, 7.886, 8.166], [8.275, 9.634, 7.523], [0.673, 5.413, 7.285], [8.468, 4.891, 10.39], [6.567, 9.819, 5.378], [1.152, 6.437, 9.73], [10.339, 8.59, 11.681], [7.968, 6.648, 6.392], [4.493, 5.486, 15.481], [10.433, 0.871, 7.588], [6.603, 4.826, 8.384], [6.251, 7.187, 12.043], [10.237, 1.318, 6.033], [0.82, 4.548, 14.941], [0.339, 2.88, 13.009], [9.842, 1.789, 12.338], [1.681, 5.178, 10.598], [8.426, 7.992, 5.536], [3.485, 2.672, 11.236], [5.482, 5.196, 14.251], [3.906, 7.888, 7.942], [5.033, 8.27, 11.799], [9.047, 0.356, 5.409], [1.273, 0.52, 8.419], [5.052, 3.951, 6.563], [8.095, 9.594, 5.91], [8.754, 8.41, 8.475], [6.386, 3.456, 10.701], [4.032, 9.206, 10.847], [3.129, 2.778, 9.659], [2.573, 0.771, 5.879], [4.541, 2.48, 7.014], [5.128, 10.182, 6.043], [2.506, 9.243, 11.571], [1.217, 3.1, 14.365], [8.703, 8.842, 11.534], [7.8, 7.651, 12.211], [6.873, 4.795, 10.003], [0.399, 0.557, 12.008], [4.005, 2.941, 12.765], [2.714, 4.368, 9.558], [2.352, 5.732, 11.906], [2.347, 10.496, 7.315], [8.538, 1.876, 13.293], [4.578, 6.407, 7.793], [9.575, 3.733, 10.059], [0.418, 4.207, 10.773], [6.216, 6.118, 10.79], [9.241, 2.334, 10.847], [7.896, 7.128, 7.961], [5.435, 1.147, 6.725], [3.135, 2.264, 6.217], [9.962, 4.317, 7.006], [4.679, 0.1, 10.57], [4.354, 2.448, 8.62], [2.32, 7.533, 7.704], [6.473, 6.124, 6.035], [8.878, 5.3, 6.282], [1.109, 0.936, 5.198], [3.975, 8.28, 9.503], [0.96, 6.769, 8.179], [9.624, 3.639, 8.452], [4.681, 8.892, 6.929], [5.628, 5.337, 7.186], [1.88, 1.837, 9.198], [3.78, 10.468, 5.119], [8.154, 10.226, 12.019], [6.155, 2.061, 16.348], [0.937, 9.978, 9.62], [5.769, 5.634, 22.87], [7.024, 2.132, 24.451], [8.664, 3.844, 19.485], [5.988, 2.303, 20.764], [8.492, 5.636, 23.056], [5.769, 2.133, 22.869], [5.732, 0.383, 24.826], [3.398, 7.293, 19.35], [5.73, 7.389, 24.826], [0.362, 0.417, 17.673], [0.925, 1.994, 15.505], [9.88, 3.92, 21.228], [0.477, 3.885, 24.818], [9.608, 7.385, 23.344], [2.288, 2.06, 19.291], [9.876, 7.325, 21.193], [1.858, 0.25, 20.973], [1.938, 1.651, 17.345], [9.068, 0.385, 19.01], [7.026, 9.131, 24.451], [7.526, 9.437, 19.514], [3.244, 2.135, 23.066], [5.772, 9.13, 22.868], [9.606, 3.884, 23.343], [0.478, 0.384, 24.818], [4.622, 7.301, 21.204], [8.494, 9.134, 23.058], [8.102, 0.29, 17.235], [10.103, 8.991, 19.193], [4.356, 7.387, 23.356], [3.466, 0.564, 16.935], [8.173, 7.383, 24.874], [2.918, 3.885, 24.878], [7.301, 5.548, 18.983], [5.73, 3.887, 24.826], [1.889, 3.858, 21.003], [8.171, 3.885, 24.87], [1.768, 9.133, 24.451], [9.79, 0.38, 21.137], [0.476, 7.384, 24.818], [2.378, 7.783, 17.726], [1.916, 7.524, 20.694], [6.015, 5.632, 20.667], [7.198, 3.96, 20.956], [0.858, 2.032, 20.78], [0.52, 5.629, 22.862], [9.059, 7.455, 17.369], [1.77, 5.632, 24.45], [7.025, 5.635, 24.451], [7.166, 7.283, 20.836], [5.266, 0.403, 21.001], [10.049, 2.287, 19.217], [9.607, 0.385, 23.345], [3.241, 9.137, 23.065], [2.917, 0.385, 24.881], [3.242, 5.636, 23.064], [0.516, 2.132, 22.864], [8.173, 0.383, 24.873], [4.358, 0.385, 23.357], [9.868, 5.564, 19.237], [8.682, 7.352, 19.345], [0.737, 9.185, 20.856], [5.951, 8.96, 20.708], [4.358, 3.887, 23.354], [7.53, 1.774, 19.562], [3.265, 3.832, 19.456], [4.6, 3.908, 21.192], [0.518, 9.13, 22.863], [8.49, 2.134, 23.057], [1.77, 2.134, 24.45], [2.916, 7.385, 24.879], [0.74, 5.602, 20.722], [4.771, 8.813, 19.082], [3.043, 7.42, 13.42], [2.303, 5.725, 16.445], [6.512, 1.223, 11.405], [4.306, 1.547, 15.156], [2.792, 2.921, 13.864], [8.429, 1.973, 15.838], [4.639, 5.597, 19.057], [5.056, 2.685, 18.982], [5.974, 4.225, 17.23], [4.094, 6.065, 10.287], [8.321, 3.65, 17.398], [0.522, 6.168, 13.355], [2.927, 3.555, 17.323], [5.814, 6.602, 13.468], [2.115, 5.513, 19.109], [9.163, 5.492, 16.399], [4.788, 4.355, 13.014], [0.412, 8.703, 16.811], [7.673, 3.963, 12.796], [6.852, 4.558, 14.807], [1.333, 7.349, 15.103], [5.063, 1.777, 13.092], [5.631, 0.472, 17.964]]}, "structure_after_r2SCAN": {"cell_angstrom": [10.5, 10.5, 30.0], "elements": "O O Si O O O O O O O Si O O O Si Si O O Si Si O O Si Si O O Si O Si Si O Si Si Si Si Si O Si Si O Si O Si O O O O O Si O O O O O O Si O O O O O O O Si O O Si O O O O O O Hf Hf Hf O O O Hf O O O O O Hf O O O Hf Hf Hf O O O Hf O O O O O Hf O O O O O O O Hf O O O O Hf O Hf O O Hf Hf O O O Hf O O O O O Hf O Hf Hf Hf Hf O Hf O O O Hf O Hf O Na La La Na O La O O La Na O Na O O O Na O La Na O O O La", "tags": "101000101101001011110110100000111000111111111010111100001000001000010111221122212111221111121222212112122121221211111212211122222221111211122221111111111111111111111111", "positions_angstrom": [[8.42, 8.841, 9.953], [10.096, 2.97, 6.043], [1.03, 9.561, 11.161], [10.276, 7.886, 8.166], [8.275, 9.634, 7.523], [0.673, 5.413, 7.285], [8.441, 4.739, 10.428], [6.567, 9.819, 5.378], [1.207, 6.428, 9.715], [10.413, 8.413, 11.569], [7.968, 6.648, 6.392], [4.782, 5.077, 15.504], [10.433, 0.871, 7.588], [6.603, 4.826, 8.384], [6.313, 6.956, 12.025], [10.237, 1.318, 6.033], [0.856, 4.052, 15.031], [0.617, 2.726, 12.837], [10.062, 1.67, 12.233], [1.712, 5.155, 10.579], [8.426, 7.992, 5.536], [3.51, 2.598, 11.227], [5.717, 4.947, 14.217], [3.906, 7.888, 7.942], [5.084, 8.041, 11.786], [9.047, 0.356, 5.409], [1.273, 0.52, 8.419], [5.052, 3.951, 6.563], [8.095, 9.594, 5.91], [8.754, 8.41, 8.475], [6.438, 3.189, 10.56], [4.137, 9.084, 10.884], [3.142, 2.744, 9.672], [2.573, 0.771, 5.879], [4.541, 2.48, 7.014], [5.128, 10.182, 6.043], [2.587, 9.122, 11.519], [1.376, 2.732, 14.29], [8.768, 8.633, 11.542], [7.898, 7.323, 12.006], [6.859, 4.602, 9.998], [0.49, 0.36, 11.95], [4.144, 2.813, 12.726], [2.701, 4.318, 9.529], [2.458, 5.657, 11.858], [2.347, 10.496, 7.315], [8.767, 1.715, 13.171], [4.578, 6.407, 7.793], [9.615, 3.677, 10.058], [0.393, 4.274, 10.796], [6.162, 5.871, 10.799], [9.445, 2.206, 10.746], [7.896, 7.128, 7.961], [5.435, 1.147, 6.725], [3.135, 2.264, 6.217], [9.962, 4.317, 7.006], [4.862, -0.055, 10.655], [4.354, 2.448, 8.62], [2.32, 7.533, 7.704], [6.473, 6.124, 6.035], [8.878, 5.3, 6.282], [1.109, 0.936, 5.198], [4.03, 8.249, 9.487], [0.96, 6.769, 8.179], [9.624, 3.639, 8.452], [4.681, 8.892, 6.929], [5.628, 5.337, 7.186], [1.876, 1.82, 9.203], [3.78, 10.468, 5.119], [8.16, 9.866, 12.288], [6.456, 1.344, 16.113], [1.002, 9.902, 9.56], [6.084, 4.787, 22.677], [7.339, 1.285, 24.259], [8.968, 3.014, 19.34], [6.256, 1.463, 20.574], [8.807, 4.789, 22.864], [6.085, 1.286, 22.677], [6.047, -0.464, 24.634], [3.728, 6.482, 19.225], [6.045, 6.542, 24.633], [0.388, -0.205, 17.197], [1.111, 1.435, 15.192], [10.189, 3.09, 21.04], [0.792, 3.038, 24.625], [9.923, 6.538, 23.152], [2.521, 1.247, 19.004], [10.193, 6.507, 20.974], [2.198, -0.578, 20.726], [2.11, 0.96, 17.06], [9.301, -0.438, 18.845], [7.341, 8.284, 24.259], [7.906, 8.562, 19.429], [3.559, 1.288, 22.873], [6.087, 8.283, 22.675], [9.922, 3.038, 23.151], [0.793, -0.463, 24.626], [4.939, 6.47, 21.014], [8.809, 8.287, 22.865], [8.199, -0.576, 17.123], [10.461, 8.256, 18.989], [4.671, 6.54, 23.163], [3.578, -0.157, 16.576], [8.488, 6.536, 24.682], [3.234, 3.038, 24.685], [7.62, 4.698, 18.803], [6.046, 3.04, 24.634], [2.195, 3.01, 20.778], [8.486, 3.038, 24.677], [2.084, 8.286, 24.258], [10.12, -0.458, 20.96], [0.792, 6.538, 24.626], [2.644, 7.069, 17.668], [2.24, 6.686, 20.565], [6.32, 4.784, 20.481], [7.487, 3.11, 20.775], [1.161, 1.186, 20.588], [0.835, 4.782, 22.669], [9.373, 6.685, 17.229], [2.085, 4.785, 24.257], [7.34, 4.788, 24.258], [7.468, 6.424, 20.653], [5.558, -0.441, 20.8], [10.323, 1.432, 19.067], [9.922, -0.462, 23.153], [3.557, 8.29, 22.873], [3.233, -0.462, 24.688], [3.557, 4.789, 22.871], [0.832, 1.286, 22.671], [8.488, -0.464, 24.68], [4.673, -0.462, 23.164], [10.187, 4.718, 19.044], [8.992, 6.569, 19.192], [1.068, 8.36, 20.672], [6.267, 8.129, 20.527], [4.673, 3.04, 23.162], [7.797, 0.915, 19.409], [3.554, 2.995, 19.235], [4.884, 3.064, 20.982], [0.834, 8.283, 22.671], [8.805, 1.287, 22.864], [2.086, 1.287, 24.257], [3.231, 6.538, 24.686], [1.054, 4.773, 20.531], [5.12, 7.982, 18.883], [3.315, 7.119, 13.48], [2.601, 5.076, 16.371], [6.731, 1.03, 11.485], [4.488, 1.184, 15.045], [2.974, 2.778, 13.865], [8.814, 1.086, 15.76], [4.944, 4.772, 18.859], [5.339, 1.86, 18.76], [6.319, 3.495, 17.031], [4.102, 6.048, 10.227], [8.638, 2.789, 17.229], [0.744, 5.654, 13.405], [3.17, 2.795, 17.055], [5.96, 6.423, 13.494], [2.442, 4.715, 18.934], [9.52, 4.674, 16.403], [4.935, 4.217, 12.95], [0.702, 7.997, 16.657], [8.093, 3.856, 12.811], [7.094, 4.274, 14.669], [1.71, 6.79, 14.994], [5.181, 1.628, 13.008], [5.833, -0.304, 17.701]]}, "run_times": ["melt and quench of 2 cells with the learned potential PET-MAD, 64 runs (168 atoms): 3,001 to 10,819 s each on 4 vCPUs (AMD EPYC, Intel Xeon).", "r²SCAN relaxation, 126 runs (168 atoms): 140 to 1,086 s each on 16 vCPUs (AMD EPYC, Intel Xeon).", "HSE06 single point, 4 runs (168 atoms): 629 to 934 s each on 16 vCPUs (AMD EPYC, Intel Xeon)."]}